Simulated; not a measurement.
{"formula": "C14H14O2S2", "space_group": "C2/c", "property": "spin–orbit splittings at the band edges", "method": {"name": "r²SCAN with spin–orbit coupling", "program": "dft", "known_error": "In our tests on 11 semiconductors with no atom heavier than tellurium, r²SCAN's split-off energies were typically 5% under the measured ones (in Carrier and Wei, arXiv:cond-mat/0403409), while its gaps are usually too narrow, and its spin splittings have had only one test against measurement (Sakano et al., arXiv:1205.3005)."}, "notes": ["The bands, and so the gap, were made self-consistent with spin–orbit coupling, with no atom moved.", "The crystal has an inversion, which with time reversal keeps every level twofold, so no band's spins are split.", "Coordinates of k are in the reciprocal axes of the conventional cell.", "The remaining notes are on the crystal's structure and ground state.", "In a crystal of molecules, the gap in r²SCAN+rVV10 was typically 35 to 45% narrower than by G₀W₀ in our tests."], "values": {"r²SCAN_gap_without_the_coupling_eV": 3.2, "r²SCAN_gap_with_the_coupling_eV": 3.2, "valence_top_at": "Γ", "conduction_bottom_at": "near k = (0.06, 0.56, 0)", "valence_spin_splitting_meV": 0, "valence_spin_splitting_coefficient_α_eV_Å": 0, "conduction_spin_splitting_meV": 0, "conduction_spin_splitting_coefficient_α_eV_Å": 0}, "structure": {"cell": {"a": 17.401, "b": 8.941, "c": 8.824, "beta": 117.01}, "sites": [["C", "8f", 0.0341, 0.242, 0.2297], ["C", "8f", 0.0352, 0.0367, 0.7308], ["C", "8f", 0.0656, 0.104, 0.2117], ["C", "8f", 0.0906, 0.1433, 0.7043], ["C", "8f", 0.1354, 0.3758, 0.9302], ["C", "8f", 0.1477, 0.0619, 0.6707], ["C", "8f", 0.2194, 0.1045, 0.6345], ["H", "8f", 0.0612, 0.3451, 0.2106], ["H", "8f", 0.0977, 0.3192, 0.9831], ["H", "8f", 0.1315, 0.4961, 0.9459], ["H", "8f", 0.2026, 0.34, 0.9941], ["H", "8f", 0.2063, 0.0714, 0.5057], ["H", "8f", 0.2291, 0.2251, 0.6475], ["H", "8f", 0.2214, 0.4522, 0.2774], ["O", "8f", 0.1334, 0.088, 0.1742], ["S", "8f", 0.089, 0.3386, 0.7041]], "relaxed_in": "r²SCAN+rVV10", "starting_structure": "a measured one from the Crystallography Open Database"}, "ground_state": {"method": "r²SCAN+rVV10", "program": "dft", "energy_above_hull_meV_per_atom": 178, "magnetic_order": "none"}, "notes_on_the_results": {"notes": ["Without the coupling, neither edge is a threefold level that lies clear of the other bands, so no split-off energy is given.", "The remaining notes are on the crystal's structure and ground state.", "Its volume ends 8% smaller than in the measured structure from which it began. The calculation leaves out thermal and zero-point expansion."]}, "run_times": {"this_property": ["r²SCAN single point, 2 runs (64 atoms): 9 s (16 k-points) and 24 s (72 k-points) on 16 vCPUs (Intel Xeon).", "r²SCAN single point with band energies, 3 runs (64 atoms, 16 k-points): from 26 s (bands at 15 k-points) to 35 s (bands at 32 k-points) on 16 vCPUs (Intel Xeon), summing to 91 s.", "r²SCAN+SOC single point with band energies (64 atoms, 16 k-points, with a search for the band edges over many further k-points): 60 s on 16 vCPUs (Intel Xeon).", "Together these used 49 vCPU-minutes."]}}